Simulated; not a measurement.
{"film": "amorphous In–Ga oxide (In:Ga = 3:1)", "defect": "one added H", "method": "Plane-wave PAW DFT in VASP 6.6.1, with the potentials In_d, Ga_d_GW, Zn, O and H, at 450 eV, in a periodic amorphous cell of about 72 metal atoms, made self-consistent at the one k-point (¼, ¼, ¼). Each run begins with a rough one in PBEsol, which in a charged cell gives a BRMIX warning, as it starts from neutral atoms. Every run is a single point at a structure that r²SCAN relaxed in our DFT code, in a cell that a learned potential had quenched. A defect's structure is a minimum from a search about one site. It needn't be the lowest there, nor its charge the stable one. The cell has one defect for about 100 O, and a uniform background cancels any charge. Its O are matched to the perfect film's by the least movement, which also names any vacant site, and a distance from the defect is from the nearest of that site and its H. r²SCAN and LAK are meta-GGAs, and HSE06 is a screened hybrid. A shift is a core electron's binding energy, as XPS sees it, less its element's mean in the perfect cell. An initial-state shift has no hole, and is that of the depth of r²SCAN's 1s level, for the metals too. A shift with the hole comes from the cost in total energy of taking an electron from one atom's O 1s, In 3d, Ga 2p or Zn 2p shell and out of the cell, while the valence electrons relax, without spin, and the atoms and the other core electrons are held. That cost less the 1s level's depth is set against its mean over eight O, or two atoms of that metal, drawn at random from the perfect cell, and the difference is added to the initial-state shift. A defect's cell is aligned with the perfect one on the levels of the half of the atoms that lie furthest from the defect. The atoms described are any hydroxyl's O, the nearest metal to any H on metal and, where electrons are trapped, the nearby metal or pair of metals whose spheres gain most s electrons in r²SCAN. Beside an H, those must also match the metals that hold the electrons in our DFT code. If that leaves no O or no metal, the most changed one is added, which is that within 4 Å whose 1s level the defect moves most, up or down. In, Ga and Zn count as bonded to O within 2.65, 2.35 and 2.5 Å, and to H within 2.45, 2.2 and 2.25, and H to O within 1.3.", "film's_making": "The film is modelled by 8 cubic, periodic and stoichiometric cells of 180 atoms, with no surface and no hydrogen of their own. A learned potential cooled each from a melt, at 10 K/ps from 1,900 to 700 K, at no pressure. r²SCAN relaxed the cells to zero pressure, though a cube keeps a shear stress of about 1 GPa, and aged them: it put a vacancy (neutral, and +2) or a proton at each O, or a hydride beside each metal atom, relaxed, undid that and relaxed again, and kept any form that was over 0.04 eV lower with no O–O or metal–metal bond. A wider search can still find lower ones. A sputtered or ALD film isn't made so, and its structure may differ.", "known_errors": "An initial-state shift can have the wrong sign beside a defect: in our first 450 or so defects, r²SCAN's hole added 0.4 to 1.0 eV at a hydroxyl, and took 0.3 to 1.0 eV from a metal with trapped electrons, 0.2 ± 0.1 from a hydride's metal and 0.1 ± 0.2 from an O beside a vacancy. Beside a charged defect that was alone, with no free carriers, the shifts would be roughly 0.2 eV higher for each positive charge and lower for each negative one, which can be 100% of them, and that isn't added. The few drawn atoms leave the zero of the shifts with a hole unsure by about 0.04 eV, or 8% of a shift of 0.5 eV. In five defects' cells, a cutoff of 600 eV or four k-points moved r²SCAN's shifts by at most 0.01 eV, or 2% of their mean size. Between gases, such shifts were within about 5% of those of PySCF with all electrons, though each metal had only two or three gases. No larger cell was tried, and no second code has repeated a film.", "lab_check": "Against hydroxyls' measured O 1s shifts in eight crystalline hydroxides and oxyhydroxides, r²SCAN's were 14% (0.16 eV) off on average, mostly too small, which passes our bar of 25%. LAK's and HSE06's were 12% off. In amorphous InGaZnO₄, ZnGa₂O₄ and ZnAl₂O₄, seven separations of O 1s from a metal's line, less the same in that metal's own oxide, were 92% (0.23 eV) off in r²SCAN, which misses that bar, though the sources themselves scatter by 0.1 to 0.3 eV. The shifts of metal–metal bonds in GaSe and InSe had the right sign and were 33% too small, but are too few for a test. No shift at a vacancy or a hydride was checked.", "series": "XPS shifts: added H atoms in amorphous In–Ga oxide (In:Ga = 3:1)", "cell": {"name": "cell 1, site 102", "atoms_with_no_defect": "In54 Ga18 O108", "side_Å": 13.27, "film's_density_g/cm³": 6.51}, "charge": "+1", "hydrogen_is": "a hydroxyl", "atoms_within_4_Å_of_the_defect_or_described_below,_by_their_numbers_in_this_cell,_xyz_in_Å": "H 180: 0.00 0.00 0.00; O 178: 0.65 -0.53 -0.52; O 119: -1.73 0.04 0.77; In 52: -1.01 -1.81 -1.30; Ga 66: 1.78 0.86 -1.64; O 129: 0.18 1.83 -1.89; In 6: 1.92 -1.61 1.01; O 132: 0.25 2.61 0.94; In 32: -1.26 1.70 2.03; O 165: 0.24 -2.19 2.09; O 103: -1.98 -0.24 -2.33; O 139: 2.78 1.55 -0.15; Ga 61: -2.09 -1.39 1.99; O 167: -1.94 -2.58 0.38; O 127: 2.21 0.77 2.45; Ga 64: -0.77 0.97 -3.21; In 13: -3.33 0.62 -0.62; Ga 62: 2.03 2.55 1.47; O 138: -2.50 2.56 -0.10; O 88: 2.77 -0.57 -2.41; In 51: -0.75 3.57 -0.79; O 121: 3.71 -1.00 0.18; O 179: 0.23 -2.99 -2.51; O 102: -1.76 -0.17 3.50", "atoms": [{"line": "O 1s of atom 178", "is": "a hydroxyl's O", "neighbours_(and_how_many_O_each_metal_has)": "Ga at 2.12 Å (5 O), In at 2.23 Å (5 O), In at 2.25 Å (5 O); H at 0.989 Å", "from_the_defect_Å": 0.99, "in_the_perfect_film": "Ga at 1.92 Å (5 O), In at 2.08 Å (5 O), In at 2.11 Å (5 O)", "moved_from_there_Å": 0.28, "initial-state_shift_in_r²SCAN_eV": 1.65, "of_which_the_change_from_the_perfect_film_eV": 1.69, "shift_with_the_hole_eV": {"r²SCAN": 2.2, "LAK": 2.36, "HSE06": 2.22}}, {"line": "In 3d of atom 52", "is": "the most changed metal within 4 Å", "neighbours": "O at 2.07, 2.10, 2.11, 2.19 and 2.23 Å; nearest metal In at 3.22 Å", "from_the_defect_Å": 2.44, "in_the_perfect_film": "O at 2.08, 2.09, 2.13, 2.17 and 2.29 Å; nearest metal In at 3.29 Å", "moved_from_there_Å": 0.16, "initial-state_shift_in_r²SCAN_eV": 0.68, "of_which_the_change_from_the_perfect_film_eV": 0.32, "shift_with_the_hole_eV": {"r²SCAN": 0.68, "LAK": 0.7, "HSE06": 0.71}}], "other_atoms_within_4_Å": {"columns": "the atom (and its neighbours), its distance from the defect in Å, its initial-state shift in r²SCAN, and the change in that from the perfect film, in eV", "rows": ["O 119 (In2Ga) 1.89 0.09 0.25", "Ga 66 (5 O) 2.57 0.54 0.29", "O 129 (InGa2) 2.64 0.25 0.23", "In 6 (5 O) 2.70 0.47 0.27", "O 132 (In2Ga) 2.78 -0.20 0.09", "In 32 (6 O) 2.93 0.09 0.05", "O 165 (In3) 3.04 -0.01 0.07", "O 103 (In3Ga) 3.07 0.86 0.13", "O 139 (Ga4) 3.19 0.73 0.08", "Ga 61 (5 O) 3.20 0.01 0.10", "O 167 (In3Ga) 3.25 0.42 0.12", "O 127 (Ga3) 3.38 0.80 0.03", "Ga 64 (4 O) 3.44 -0.04 0.06", "In 13 (6 O) 3.45 0.32 0.16", "Ga 62 (5 O) 3.58 0.07 0.03", "O 138 (In4) 3.58 0.00 0.05", "O 88 (In2Ga, was In3Ga) 3.71 0.26 0.20", "In 51 (6 O) 3.73 0.20 0.08", "O 121 (In2Ga) 3.85 -0.23 0.10", "O 179 (In4) 3.91 0.64 0.29", "O 102 (In2Ga2) 3.92 0.26 0.04"]}, "initial-state_shifts_in_r²SCAN_of_the_cell's_107_O_other_than_a_hydroxyl's": {"mean_change_from_the_perfect_film_of_the_13_within_4_Å_eV": 0.13, "greatest_eV": {"here": 1.23, "at_the_same_sites_in_the_perfect_film": 1.24}, "number_over_+0.8_eV": {"here": 4, "at_the_same_sites_in_the_perfect_film": 3}}, "rough_addition_to_the_shifts_beside_the_defect_if_it_were_alone,_with_no_background_or_free_carriers,_as_a_point_charge_in_the_film's_calculated_static_permittivity_eV": 0.17, "mean_seconds_for_one_hole_on_16_vCPUs,_with_the_last_two_starting_from_r²SCAN's_orbitals": {"the start in PBEsol": 250, "r²SCAN": 390, "LAK": 560, "HSE06": 2173}, "run_times": ["r²SCAN ground state, with core levels and field gradients, in VASP, 2 runs (180 to 181 atoms): 640 to 781 s each on 16 vCPUs (AMD EPYC, Intel Xeon).", "single points with a core hole in r²SCAN, then LAK, then HSE06, in VASP, 2 runs (181 atoms): 3,124 to 3,625 s each on 16 vCPUs (Intel Xeon).", "LAK ground state, with core levels and field gradients, in VASP (181 atoms): 967 s on 16 vCPUs (AMD EPYC).", "HSE06 ground state, with core levels and field gradients, in VASP (181 atoms): 2,533 s on 16 vCPUs (Intel Xeon)."]}